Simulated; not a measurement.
{"formula": "Y2AgAuS4", "space_group": "P-6m2", "property": "electric field gradients and quadrupole couplings", "method": {"name": "r²SCAN+rVV10", "program": "dft", "known_error": "These runs use's own PAW data, which differ from the ground state's."}, "notes": ["The gradients are for atoms at rest. Vzz is the tensor's principal value of largest size. A coupling is the size of eQVzz/h, for the isotope's tabulated quadrupole moment Q (Stone, IAEA, INDC(NDS)-0833, 2021). A site's number counts its element's sites in the structure's order.", "Spin–orbit coupling is left out, which can move the gradients at and beside Au. In our tests it moved some heavy elements' by next to nothing, and Bi's in Bi₂Se₃ by over half.", "The remaining notes are on the crystal's structure and ground state.", "r²SCAN+rVV10 puts Cu's and Ag's filled d levels too high, so such a compound's gap is typically 0.6 to 1.1 eV too narrow, and can close.", "With spin–orbit coupling a gap in r²SCAN+rVV10 is usually too narrow, so it needn't be nearer the real one than the gap without."], "structure": {"cell": {"a": 4.046, "c": 14.884}, "sites": [["Ag", "1a", 0, 0, 0], ["Y", "2h", "1/3", "2/3", 0.2523], ["Au", "1f", "2/3", "1/3", 0.5], ["S", "2g", 0, 0, 0.157], ["S", "2i", "2/3", "1/3", 0.3469]], "relaxed_in": "r²SCAN+rVV10", "starting_structure": "a calculated one from the Open Quantum Materials Database"}, "values": {"sites": {"Ag": {"Vzz_1e21_V_per_m2": -21.7, "asymmetry": 0.0}, "Y": {"Vzz_1e21_V_per_m2": 2.23, "asymmetry": 0.0}, "Au": {"Vzz_1e21_V_per_m2": -48.3, "asymmetry": 0.0, "Vzz_axis": "along c (towards a neighbouring S)", "isotope": "197Au", "quadrupole_coupling_size_MHz": 638, "highest_NQR_line_MHz": 319}, "S1": {"Vzz_1e21_V_per_m2": 5.32, "asymmetry": 0.0, "isotope": "33S", "quadrupole_coupling_size_MHz": 8.93, "highest_NQR_line_MHz": 4.46}, "S2": {"Vzz_1e21_V_per_m2": 7.46, "asymmetry": 0.0, "isotope": "33S", "quadrupole_coupling_size_MHz": 12.5, "highest_NQR_line_MHz": 6.26}}}, "ground_state": {"method": "r²SCAN+rVV10", "program": "dft", "energy_above_hull_meV_per_atom": 85, "magnetic_order": "none"}, "notes_on_the_results": {"notes": ["By Löwdin's projections in the DFT code, Au's d orbitals hold 9.70 electrons, and dxy + dx²−y² − (dxz + dyz)/2 − dz² is +0.25, with z along the axis of Vzz. These counts move charge from anions to cations, so they compare only between sites with like neighbours, and to about 0.03 electron. A positive imbalance makes Vzz more positive, but uneven p orbitals, which aren't counted, often outweigh it.", "The gradient at Au is less sure than the known error says. Those of linear gold(I) were 11 to 38% too small, and those of square-planar gold(III) up to 1.9 mm/s off, most of all where the measured one is near zero."]}, "run_times": {"this_property": ["r²SCAN+rVV10 single point with electric field gradients (8 atoms, 243 k-points): 6 s on 4 vCPUs (AMD EPYC).", "r²SCAN+rVV10 single point (8 atoms, 243 k-points): 14 s on 4 vCPUs (AMD EPYC).", "Together these used 80 vCPU-seconds."]}}